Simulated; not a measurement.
{"formula": "Ca2ZnN2", "space_group": "I4/mmm", "property": "vacancy", "of": {"defect": "Zn vacancy", "charge": 0}, "method": {"name": "r²SCAN supercell, relaxed in a fixed cell", "program": "dft", "known_error": "In 25 pure metals the vacancy's energy was 0.3 eV from the measured one on average and up to 1.1 eV off, and five vacancies other than O's in compounds with a gap were 0.2 to 1.1 eV too low; no alloy or metallic compound was checked, and of magnetic compounds only two oxides, whose O vacancies were 0.3 and 0.9 eV too high."}, "notes": ["Those differ slightly, which adds to the error of any difference between the runs, and can by itself fail a check.", "It is in a supercell of 60 atoms that repeats every 10.1 Å.", "In the compound the chemical potential of Zn is at most its element's, and wherever it is lower, the vacancy costs less by as much.", "This functional tends to spread electrons that may really be localised, with a distortion and a deep level, and no starting structure was made to localise a single one.", "Only the neutral defect was calculated, though in a crystal with a gap a charged one may cost less."], "values": {"formation_energy_with_its_atom_put_in_its_element_eV": 2.91, "the_same_with_no_atom_moved_eV": 4.05, "element_as": "hcp Zn (space group P6_3/mmc)", "change_of_net_moment_muB": 2.0}, "structure": {"cell": {"a": 3.571, "c": 12.503}, "sites": [["Ca", "4e", 0, 0, 0.3369], ["Zn", "2a", 0, 0, 0], ["N", "4e", 0, 0, 0.1456]], "relaxed_in": "r²SCAN", "starting_structure": "a measured one from the Crystallography Open Database"}, "ground_state": {"method": "r²SCAN", "program": "dft", "energy_above_hull_meV_per_atom": 0, "magnetic_order": "none"}, "notes_on_the_results": {"notes": ["Relaxing moves the nearest atoms: 2 N by between 1.03 Å inwards and 0.23 Å outwards. That counts only the distance from the site, and the whole move is up to 2.61 Å. The distances that shorten by 0.4 Å or more, to under 3.6 Å, are 1 N–N from 3.64 to 1.25 Å, 4 Ca–N from 4.61 to 2.84 Å and 1 Ca–N from 6.03 to 3.56 Å.", "The crystal's gap in r²SCAN is 1.01 eV, and the vacancy leaves 2.0 electrons in the conduction band or near it. Further filled levels lie up to about 0.2 eV above the valence band. Electrons or holes crowd the band of so small a cell, and an estimate of that, 0.04 eV, has been taken off the energy. Even so, the vacancy's energy can lie 0.5 eV from a lone one's.", "A learned potential (PET-OMat) gave DFT its first guess. It also pushed the atoms around this vacancy to look for other minima, and the lowest that it reached in that way led DFT to the form that counts. Such a search can miss a still lower one. A further starting structure for DFT had a new bond between two of the vacancy's anions. That gave no clearly lower form. Also relaxed: the same site from the undistorted crystal, 0.77 eV higher (its largest move is N's 0.21 Å).", "The remaining notes are on the crystal's structure and ground state.", "At its size, the gap in r²SCAN is typically 20 to 40% too narrow, by our tests, and can be under half the real one."]}, "run_times": {"this_property": ["The learned potential PET-OMat, relaxations of a supercell with a vacancy (59 atoms, 1 defect position): 37 s on 16 vCPUs (Intel Xeon).", "r²SCAN relaxation in a fixed cell, 7 runs (8 k-points): from 17 s (60 atoms, 5 steps) to 77 s (59 atoms, spin-polarised, 10 steps) on 16 vCPUs (AMD EPYC), summing to 3.7 min.", "r²SCAN single point, 10 runs (59 atoms, spin-polarised): from 13 s (8 k-points) to 1.8 min (3×3×3 k-mesh) on 16 vCPUs (AMD EPYC), summing to 5.2 min.", "r²SCAN single point, 2 runs (5 atoms): 3 s (96 k-points) and 4 s (324 k-points) on 4 vCPUs.", "r²SCAN single point, 2 runs (59 atoms, 8 k-points, spin-polarised): 66 to 84 s each on 16 vCPUs (AMD EPYC).", "Together these used 3.2 vCPU-hours.", "Its runs, timed or not, include those on the perfect crystal, but not any shared ones behind its element's energy."]}}